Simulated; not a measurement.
{"formula": "KTl3In2I6", "space_group": "C2/m", "property": "relaxed structure and formation energy", "method": {"name": "r²SCAN+rVV10", "program": "our DFT code"}, "notes": ["A learned potential took the relaxation's first steps, and DFT finished it. No distortion of lower symmetry was looked for, except any that an order of spins or orbitals brings, so the crystal may be unstable against one.", "The values with spin–orbit coupling rest on a further run, with no atom moved. All the others leave it out. In our tests on six compounds, our DFT code and VASP differed by 0.01 eV per atom on average in the coupling's effect on the formation energy.", "The hull is built from a list of measured and predicted phases of these elements, in the same method. Most of those were relaxed by a learned potential and then loosely by DFT, which in a few left the potential's cell as it was.", "Without spin–orbit coupling, which lowers free atoms of Tl, Pb, Bi and Po, the cohesive energy is too high.", "A label such as Tl1 counts that element's sites, in the structure's order.", "The formation energy is relative to bcc K, hcp Tl, fcc In and solid I₂.", "Our list of phases has no other structure of this formula, so none was compared.", "Without spin–orbit coupling, the gap in r²SCAN+rVV10 of a halide of Tl or Pb is typically about 10% too narrow.", "With spin–orbit coupling a gap in r²SCAN+rVV10 is usually too narrow, so it needn't be nearer the real one than the gap without."], "structure": {"cell": {"a": 8.504, "b": 14.734, "c": 8.499, "beta": 109.49}, "sites": [["K", "2a", 0, 0, 0], ["Tl", "2d", 0, 0.5, 0.5], ["Tl", "4h", 0, 0.1657, 0.5], ["In", "4g", 0, 0.3329, 0], ["I", "4i", 0.2518, 0, 0.753], ["I", "8j", 0.2505, 0.333, 0.7526]], "relaxed_in": "r²SCAN+rVV10", "before_relaxation": {"source": "a calculated one from the Alexandria database", "space_group": "C2/m", "cell": {"a": 8.671, "b": 15.021, "c": 8.655, "beta": 109.48}, "sites": [["K", "2a", 0, 0, 0], ["Tl", "2d", 0, 0.5, 0.5], ["Tl", "4h", 0, 0.1652, 0.5], ["In", "4g", 0, 0.333, 0], ["I", "4i", 0.2527, 0, 0.7525], ["I", "8j", 0.2499, 0.3322, 0.7523]]}}, "values": {"formation_energy_eV_per_atom": -0.785, "energy_above_hull_meV_per_atom": 33, "cohesive_energy_eV_per_atom": 2.62, "band_gap_eV": 2.08, "gap_is_direct": true, "least_direct_gap_eV": 2.08, "density_g_per_cm3": 5.44, "volume_Å3_per_atom": 41.82, "magnetic_order": "none", "formation_energy_with_spin_orbit_eV_per_atom": -0.735, "band_gap_with_spin_orbit_eV": 1.89, "least_direct_gap_with_spin_orbit_eV": 1.89, "dimensions_of_bonding": 3, "is_polar": false, "nearest_neighbours_Å": {"In–I": 3.45, "K–I": 3.46, "Tl–I": 3.48}, "neighbours": {"K": "6 I at 3.46 Å [KI₆ octahedron]", "Tl1": "6 I (2 at 3.48 and 4 at 3.49 Å) [TlI₆ octahedron]", "Tl2": "6 I (2 at 3.48 and 4 at 3.49 Å) [TlI₆ octahedron]", "In": "6 I (2 at 3.45 and 4 at 3.46 Å) [InI₆ octahedron]", "I1": "2 In at 3.46 Å, 1 K at 3.46 Å and 3 Tl at 3.48 Å", "I2": "2 In at 3.45 and 3.46 Å, 1 K at 3.46 Å and 3 Tl at 3.49 Å"}, "lowest_mixture_of_other_formulas": [{"formula": "TlI", "space_group": "Cmcm", "share_of_atoms": 0.5, "formation_energy_eV_per_atom": -0.724, "structure_is_from": "the Materials Project"}, {"formula": "InI", "space_group": "Cmcm", "share_of_atoms": 0.333, "formation_energy_eV_per_atom": -0.522, "structure_is_from": "the Materials Project"}, {"formula": "KI", "space_group": "Fm-3m", "share_of_atoms": 0.167, "formation_energy_eV_per_atom": -1.693, "structure_is_from": "the Materials Project"}], "energy_above_that_mixture_meV_per_atom": 33}, "notes_on_the_results": {"notes": ["Through its 6 I, each Tl shares edges with 6 Tl and 4 In, and corners with 4 In. Through its 6 I, In shares edges with 6 Tl and 3 In, and corners with 6 Tl. That count leaves out K.", "No moments survive from a start with parallel spins.", "The band gap is direct, at the zone-boundary point k = (0, 1, 0). Here k is in the reciprocal axes of the conventional cell."], "on_the_method": {"known_error": "On compounds with a large volume per atom in our tests, it missed measured formation enthalpies by 0.06 eV per atom and volumes by 1.7% on average. Its competing phases and elements may have used any of our builds. Put on one zero, their energies agreed within 0.13 meV per atom in nine of ten, but about one magnetic run in fifty ended in another state."}}, "run_times": {"relaxation_and_ground_state": ["The learned potential PET-MAD, first guess at the structure, which DFT may not use (12 atoms): 12 s on 4 vCPUs (AMD EPYC).", "Our DFT code, r²SCAN+rVV10 single point, 2 runs (12 atoms): 14 s (18 k-points) and 30 s (3×3×3 k-mesh, spin-polarised) on 4 vCPUs (Intel Xeon).", "Our DFT code, r²SCAN+rVV10 relaxation, 2 runs (12 atoms): 7 s (3×3×3 k-mesh, 5 steps) and 8 s (100 k-points, 2 steps) on 16 vCPUs (AMD EPYC).", "Our DFT code, r²SCAN+rVV10 single point with band energies, 2 runs (12 atoms, 3×3×3 k-mesh): 10 s (bands at 75 k-points) and 10 s (bands at 64 k-points) on 16 vCPUs (AMD EPYC).", "Our DFT code, r²SCAN+rVV10+SOC single point with band energies, 2 runs (12 atoms, 18 k-points): 10 s (bands at 8 k-points) and 14 s (with a search for the band edges over many further k-points) on 16 vCPUs (AMD EPYC).", "Together these used 19 vCPU-minutes."]}}